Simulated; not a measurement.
{"formula": "ErAl3", "space_group": "R-3m", "property": "relaxed structure and formation energy", "method": {"name": "r²SCAN", "program": "our DFT code", "known_error": "On compounds of trivalent lanthanides with 4f in the core in our tests, it missed measured volumes by 1.5% and five formation enthalpies by 0.1 eV per atom on average. Its competing phases and elements may have used one too. Put on one zero, their energies agreed within 0.13 meV per atom in nine of ten, but about one magnetic run in fifty ended in another state."}, "notes": ["A learned potential took the relaxation's first steps, and DFT finished it. No distortion of lower symmetry was looked for, except any that an order of spins or orbitals brings, so the crystal may be unstable against one.", "The hull is built from a list of measured and predicted phases of these elements, in the same method. Most of those were relaxed by a learned potential and then loosely by DFT, which in a few left the potential's cell as it was.", "The states at the Fermi level are averaged over about 0.1 eV.", "A label such as Er1 counts that element's sites, in the structure's order.", "The formation energy is relative to hcp Er (taken without spin, though weak 5d moments would lower that metal by about 20 meV per atom in r²SCAN with 4f frozen) and fcc Al.", "The relaxed crystal is itself among the listed phases, one from the Materials Project.", "Er is calculated as trivalent, with its 4f electrons held in the core, so their moment and levels are left out. Its PAW file is pslibrary's, regenerated with an added f projector that was set by agreement with VASP.", "Holding 4f in the core leaves false steps in formation energy from one lanthanide to the next. The energy above the hull mostly cancels these steps. A frozen 4f shell overstates the lanthanides' contraction."], "values": {"formation_energy_eV_per_atom": -0.462, "energy_above_hull_meV_per_atom": 0, "band_gap_eV": 0.0, "states_at_fermi_level_per_eV_per_atom": 0.28, "unenhanced_sommerfeld_coefficient_mJ_per_K2_per_mol_of_atoms": 0.65, "density_g_per_cm3": 5.51, "volume_Å3_per_atom": 18.7, "magnetic_order_without_4f_moments": "none", "dimensions_of_bonding": 3, "is_polar": false, "nearest_neighbours_Å": {"Al–Al": 2.72, "Er–Al": 2.94}, "neighbours": {"Er1": "12 Al (6 at 3.02 and 6 at 3.04 Å) [cuboctahedron]", "Er2": "12 Al (3 at 2.99, 3 at 3.00 and 6 at 3.02 Å) [cuboctahedron]", "Er3": "12 Al (3 at 2.94, 3 at 2.96 and 6 at 3.02 Å) [anticuboctahedron]", "Al1": "8 Al (4 at 2.88 and 4 at 3.02 Å) and 4 Er (2 at 2.94 and 2 at 3.02 Å) [cuboctahedron]", "Al2": "8 Al (6 at 2.72 to 2.91 and 2 at 3.32 Å) and 4 Er (1 at 3.00, 2 at 3.02 and 1 at 3.04 Å) [anticuboctahedron]", "Al3": "8 Al at 2.91 to 3.06 Å and 4 Er (1 at 2.96, 1 at 2.99 and 2 at 3.02 Å) [cuboctahedron]"}, "lowest_mixture_of_other_formulas": [{"formula": "ErAl4", "space_group": "Imma", "share_of_atoms": 0.625, "formation_energy_eV_per_atom": -0.355, "structure_is_by_analogy": true}, {"formula": "ErAl2", "space_group": "Fd-3m", "share_of_atoms": 0.375, "formation_energy_eV_per_atom": -0.58, "structure_is_from": "the Materials Project"}], "energy_above_that_mixture_meV_per_atom": -23}, "measured": ["The measured magnetic order is antiferromagnetic, by magnetic measurements, on a single crystal, at low temperature (Gornicka et al., Physical Review Materials, 2024). The calculation holds the 4f electrons of Er in the core, and so leaves out their moments.", "The measured Néel temperature is 5.7 K, by magnetisation measurements, on a single crystal (Gornicka et al., arXiv:2507.08984, 2025). The calculation holds the 4f electrons of Er in the core, and so leaves out their moments.", "The measured direction of the moments is along c, at 0.4 K, by magnetisation measurements, on a single crystal (Gornicka et al., arXiv:2507.08984, 2025). The calculation holds the 4f electrons of Er in the core, and so leaves out their moments.", "The measured effective moment of the f ion is 9.94 μB, along c, fitted above 100 K, from a Curie–Weiss fit, on a single crystal (Gornicka et al., arXiv:2507.08984, 2025).", "The measured effective moment of the f ion is 9.79 μB, in the basal plane, fitted above 100 K, from a Curie–Weiss fit, on a single crystal (Gornicka et al., arXiv:2507.08984, 2025).", "A real order can be non-collinear, or repeat over a longer distance than any of the few arrangements that are calculated.", "Measured on ErAl3 (Pm-3m): density 5.498 g/cm³ (X-ray density)."], "structure": {"cell": {"a": 6.031, "c": 35.619}, "sites": [["Er", "3a", 0, 0, 0], ["Er", "6c", 0, 0, 0.1312], ["Er", "6c", 0, 0, 0.4], ["Al", "9e", 0.5, 0, 0], ["Al", "18h", 0.1501, 0.8499, 0.7329], ["Al", "18h", 0.1641, 0.8359, 0.1998]], "relaxed_in": "r²SCAN", "before_relaxation": {"source": "a calculated one from the Materials Project", "space_group": "R-3m", "cell": {"a": 6.026, "c": 35.585}, "sites": [["Er", "3a", 0, 0, 0], ["Er", "6c", 0, 0, 0.1313], ["Er", "6c", 0, 0, 0.4], ["Al", "9e", 0.5, 0, 0], ["Al", "18h", 0.1503, 0.8497, 0.7329], ["Al", "18h", 0.1644, 0.8356, 0.1999]]}}, "notes_on_the_results": {"notes": ["Another structure of this formula, one from the Materials Project in space group Pm-3m, lies 4 meV per atom above the crystal, which counts as a tie, and has nearly the same volume.", "No moments survive from a start with parallel spins.", "Its electrons could fill whole bands, but these overlap the next by at least 1.48 eV."]}, "run_times": {"relaxation_and_ground_state": ["The learned potential PET-OMat, first guess at the structure, which DFT may not use (20 atoms): 9 s on 4 vCPUs (AMD EPYC).", "Our DFT code, r²SCAN single point, 2 runs (20 atoms): 9 s (100 k-points, light settings) and 16 s (32 k-points, spin-polarised) on 4 vCPUs (AMD EPYC).", "Our DFT code, r²SCAN single point, 2 runs (20 atoms): 10 s (256 k-points) and 12 s (100 k-points, spin-polarised, light settings) on 16 vCPUs (AMD EPYC).", "Our DFT code, r²SCAN relaxation (20 atoms, 108 k-points, 4 steps): 10 s on 16 vCPUs (AMD EPYC).", "Our DFT code, r²SCAN single point with band energies (20 atoms, 196 k-points, bands at 94 k-points): 13 s on 16 vCPUs (AMD EPYC).", "Together these used 14 vCPU-minutes."]}}